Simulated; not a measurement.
{"material": "VNi₂Ga on Ge(110)", "family": "metallic compounds on silicon and germanium", "design": {"semiconductor": "Ge", "face": "(110)", "contact": "VNi2Ga"}, "name": "VNi₂Ga on Ge(110)", "semiconductor": "Ge", "semiconductor_face": "(110)", "contact": "VNi2Ga", "contact_structure": "relaxed from COD 1522462", "contact_space_group": "Fm-3m", "spin": "none, so any magnetic order is left out", "terminating_element": null, "segregated_element": null, "method": "Periodic cells of alternating semiconductor and contact, each with two interfaces and its own orientation of the contact, which takes the strain. The learned potential PET-MAD chose each cell's endings and arrangement. Our DFT code then relaxed all but the semiconductor's middle in r²SCAN (PAW, 480 eV). A barrier joins r²SCAN's Fermi level to the bulk's HSE06 band edges through the electrostatic potential in that middle, with spin–orbit coupling in the valence edge. It and the interface energy are means of the cell's two interfaces. The interface energy is against the bulk semiconductor and the strained contact, whose strain energy is the learned potential's, at the chemical potentials given, which are in the middle of any range that is left free, and against the pure element for any added atoms. That with no reservoir has each cell at the potentials that favour it least, of those that the two crystals allow. A relaxation has settled once its forces are under 0.12 eV/Å and the next step promises under 0.03 eV, or once they are under 0.35 eV/Å and two steps have gained under 0.03 eV.", "check_against_measurements": {"summary": "This method failed its comparison with measurements on such contacts. Against published barriers of 12 compound contacts on Si and Ge, half of them sputtered nitrides and most with one reading, it was 0.30 eV off (root mean square). The difference between two contacts was 0.36 eV off, which is worse than the 0.26 eV of predicting none, and had the right sign in only 7 of 18 pairs that differ by 0.2 eV or more. Three of the nitrides, including the worst miss, had an amorphous layer at the interface, which the calculation lacks, but it fails without them too. SiGe and interface energies are unchecked. So these values are this method's, and aren't known to be a real contact's.", "properties": {}}, "known_limit": "In the comparison with measurements, six of the seven contacts on Ge whose electron barriers were calculated under 0.35 eV measure 0.49 to 0.60 eV. So a low calculated electron barrier on Ge, or a high one for holes, is probably not a real contact's.", "notes": ["every interface is clean and at 0 K; the search lets the outer 3 to 4 Å of each crystal mix, which for a reactive metal can take up most or all of the contact, as that may be only 11 Å thick", "the search is short and can miss the lowest arrangement, and the barriers have no image lowering or band bending", "the k-mesh is shifted to leave out the zone's centre, so states at a band's very edge aren't sampled; a negative barrier means that the Fermi level lies in the band, and its size is rough", "VASP supplied the band edges' small steps from the k-mesh to the true extrema, and the spin–orbit shift"], "caution": "Some of these results are doubtful; see the notes after them.", "electron_barrier_eV": 0.39, "hole_barrier_eV": 0.27, "hse06_band_gap_eV": 0.65, "interface_energy_J_per_m2": 0.76, "interface_energy_with_no_reservoir_J_per_m2": 0.9, "values_are": "means over the cells", "cells_without_a_result": 0, "barrier_standard_error_eV": 0.08, "barrier_standard_error_is": "from the 0.14 eV by which such a contact's cells usually scatter", "chemical_potentials_against_the_elements_eV": {"Ge": 0.0, "V": -0.41, "Ni": -0.2, "Ga": -0.41}, "cells": [{"contact_face": "(110)", "contact_strains_percent": [-1.1, -1.1], "area_angstrom2": 45.6, "formula": "Ga12Ge48Ni26V12", "electron_barrier_eV": 0.35, "hole_barrier_eV": 0.3, "interface_energy_J_per_m2": 0.73, "rough_electron_barriers_at_the_semiconductors_upper_and_lower_faces_from_the_field_in_its_middle_eV": [0.13, 0.57], "k_mesh": [4, 4, 1], "largest_force_eV_per_angstrom": 0.038, "relaxation_settled": true, "thickest_mixed_layer_angstrom": 0.1, "contact_atoms": 50, "contact_atoms_over_3.6_angstrom_from_the_semiconductors": 28, "structure_from_the_learned_potential": {"lattice_angstrom": [[4.013, 5.676, 0.0], [-4.013, 5.676, 0.0], [-0.834, 3.06, 36.626]], "species": ["V", "V", "Ga", "Ga", "Ni", "Ni", "Ni", "Ni", "Ga", "Ga", "Ni", "Ni", "Ni", "Ni", "Ge", "Ge", "Ge", "Ge", "Ge", "Ge", "Ge", "Ge", "Ge", "Ge", "Ge", "Ge", "Ge", "Ge", "Ge", "Ge", "Ge", "Ge", "Ge", "Ge", "Ge", "Ge", "Ge", "Ge", "Ge", "Ge", "Ge", "Ge", "Ge", "Ge", "Ge", "Ge", "Ge", "Ge", "Ge", "Ge", "Ge", "Ge", "Ge", "Ge", "Ge", "Ge", "Ge", "Ge", "Ge", "Ge", "V", "V", "Ge", "Ge", "Ni", "Ni", "Ni", "Ni", "Ga", "Ga", "V", "V", "Ni", "Ni", "V", "V", "Ni", "Ni", "Ni", "Ni", "Ga", "Ga", "V", "V", "Ni", "Ni", "Ni", "Ni", "Ga", "Ga", "V", "V", "Ni", "Ni", "Ni", "Ni", "Ga", "Ga"], "cartesian_positions_angstrom": [[2.837, 6.783, -14.392], [-1.177, 6.783, -14.392], [2.856, 3.96, -14.471], [-1.158, 3.96, -14.471], [0.841, 2.608, -14.366], [0.841, 8.284, -14.366], [-3.148, 5.297, -14.197], [0.866, 5.297, -14.197], [0.778, 1.213, -12.437], [0.778, 6.889, -12.437], [2.88, 5.335, -12.357], [-1.133, 5.335, -12.357], [-1.272, 2.594, -12.29], [-1.272, 8.27, -12.29], [0.801, 3.988, -12.018], [0.801, 9.664, -12.018], [-1.91, 7.158, -10.134], [2.103, 7.159, -10.135], [0.022, 5.647, -10.028], [0.022, 11.323, -10.028], [-2.012, 8.508, -8.042], [2.002, 8.506, -8.042], [-0.002, 4.235, -8.013], [0.001, 9.91, -8.013], [-2.007, 7.095, -6.02], [2.007, 7.095, -6.02], [-4.013, 5.676, -6.02], [0.0, 5.676, -6.02], [0.0, 9.932, -4.013], [0.0, 4.257, -4.013], [-2.007, 8.514, -4.013], [-2.007, 2.838, -4.013], [-2.007, 7.095, -2.007], [2.007, 7.095, -2.007], [-4.013, 5.676, -2.007], [0.0, 5.676, -2.007], [0.0, 9.932, 0.0], [0.0, 4.257, 0.0], [-2.007, 8.514, 0.0], [-2.007, 2.838, 0.0], [-2.007, 7.095, 2.007], [2.007, 7.095, 2.007], [-4.013, 5.676, 2.007], [0.0, 5.676, 2.007], [0.0, 9.932, 4.013], [0.0, 4.257, 4.013], [-2.007, 8.514, 4.013], [-2.007, 2.838, 4.013], [-2.007, 7.095, 6.02], [2.007, 7.095, 6.02], [-4.013, 5.676, 6.02], [0.0, 5.676, 6.02], [-0.002, 9.874, 7.991], [0.001, 4.199, 7.991], [-2.008, 8.463, 8.066], [2.006, 8.466, 8.066], [-0.001, 11.23, 10.015], [-0.002, 5.555, 10.016], [-2.01, 7.171, 10.163], [2.004, 7.171, 10.163], [-0.005, 7.016, 11.996], [-0.005, 1.341, 11.996], [-0.005, 9.814, 12.132], [-0.005, 4.138, 12.132], [-2.012, 8.458, 12.094], [2.002, 8.459, 12.093], [-0.002, 11.283, 14.049], [-0.002, 5.607, 14.049], [2.005, 6.968, 13.995], [-2.009, 6.967, 13.995], [2.004, 4.215, 13.995], [-2.009, 4.215, 13.995], [-0.0, 8.34, 14.191], [-0.0, 2.664, 14.191], [-0.001, 7.011, 16.169], [-0.001, 1.335, 16.169], [-2.003, 5.611, 16.047], [2.01, 5.612, 16.047], [-2.005, 8.445, 15.986], [2.009, 8.446, 15.986], [0.001, 9.866, 16.13], [0.001, 4.19, 16.13], [-2.013, 4.19, 18.102], [2.0, 4.19, 18.102], [-0.007, 8.475, 18.22], [-0.008, 2.8, 18.22], [-0.008, 11.25, 18.25], [-0.008, 5.574, 18.249], [-2.013, 7.025, 18.108], [2.001, 7.025, 18.108], [-0.001, 7.042, 20.211], [-0.001, 1.366, 20.211], [-2.003, 5.571, 20.129], [2.01, 5.571, 20.129], [-2.01, 8.469, 20.103], [2.003, 8.469, 20.103], [-0.001, 9.842, 20.306], [-0.001, 4.167, 20.306]]}, "structure_relaxed_in_r2scan": {"lattice_angstrom": [[4.013, 5.676, 0.0], [-4.013, 5.676, 0.0], [-0.943, 3.092, 36.562]], "species": ["V", "V", "Ga", "Ga", "Ni", "Ni", "Ni", "Ni", "Ga", "Ga", "Ni", "Ni", "Ni", "Ni", "Ge", "Ge", "Ge", "Ge", "Ge", "Ge", "Ge", "Ge", "Ge", "Ge", "Ge", "Ge", "Ge", "Ge", "Ge", "Ge", "Ge", "Ge", "Ge", "Ge", "Ge", "Ge", "Ge", "Ge", "Ge", "Ge", "Ge", "Ge", "Ge", "Ge", "Ge", "Ge", "Ge", "Ge", "Ge", "Ge", "Ge", "Ge", "Ge", "Ge", "Ge", "Ge", "Ge", "Ge", "Ge", "Ge", "V", "V", "Ge", "Ge", "Ni", "Ni", "Ni", "Ni", "Ga", "Ga", "V", "V", "Ni", "Ni", "V", "V", "Ni", "Ni", "Ni", "Ni", "Ga", "Ga", "V", "V", "Ni", "Ni", "Ni", "Ni", "Ga", "Ga", "V", "V", "Ni", "Ni", "Ni", "Ni", "Ga", "Ga"], "cartesian_positions_angstrom": [[2.905, 6.756, -14.332], [-1.108, 6.756, -14.332], [2.909, 3.929, -14.36], [-1.105, 3.929, -14.36], [0.911, 2.55, -14.424], [0.911, 8.226, -14.424], [-3.127, 5.315, -14.257], [0.887, 5.315, -14.256], [0.792, 1.188, -12.437], [0.792, 6.864, -12.437], [2.951, 5.329, -12.273], [-1.062, 5.329, -12.273], [-1.306, 2.517, -12.199], [-1.307, 8.192, -12.2], [0.834, 3.971, -12.09], [0.834, 9.647, -12.09], [-1.939, 7.127, -10.054], [2.075, 7.127, -10.054], [0.008, 5.663, -9.976], [0.008, 11.339, -9.976], [-2.023, 8.52, -8.01], [1.99, 8.52, -8.009], [-0.01, 4.231, -7.991], [-0.01, 9.907, -7.991], [-2.007, 7.095, -6.02], [2.007, 7.095, -6.02], [-4.013, 5.676, -6.02], [0.0, 5.676, -6.02], [0.0, 9.932, -4.013], [0.0, 4.257, -4.013], [-2.007, 8.514, -4.013], [-2.007, 2.838, -4.013], [-2.007, 7.095, -2.007], [2.007, 7.095, -2.007], [-4.013, 5.676, -2.007], [0.0, 5.676, -2.007], [0.0, 9.932, 0.0], [0.0, 4.257, 0.0], [-2.007, 8.514, 0.0], [-2.007, 2.838, 0.0], [-2.007, 7.095, 2.007], [2.007, 7.095, 2.007], [-4.013, 5.676, 2.007], [0.0, 5.676, 2.007], [0.0, 9.932, 4.013], [0.0, 4.257, 4.013], [-2.007, 8.514, 4.013], [-2.007, 2.838, 4.013], [-2.007, 7.095, 6.02], [2.007, 7.095, 6.02], [-4.013, 5.676, 6.02], [0.0, 5.676, 6.02], [-0.003, 9.887, 7.985], [-0.002, 4.212, 7.985], [-2.009, 8.476, 8.044], [2.004, 8.476, 8.044], [-0.008, 11.274, 9.993], [-0.008, 5.598, 9.993], [-2.015, 7.186, 10.116], [1.998, 7.186, 10.116], [-0.007, 7.056, 11.989], [-0.007, 1.38, 11.989], [-0.006, 9.807, 12.086], [-0.006, 4.131, 12.086], [-2.019, 8.446, 12.053], [1.994, 8.446, 12.053], [0.023, 11.28, 13.963], [0.023, 5.604, 13.963], [2.03, 6.986, 13.993], [-1.984, 6.986, 13.993], [2.021, 4.199, 13.979], [-1.993, 4.199, 13.979], [0.037, 8.382, 14.214], [0.037, 2.706, 14.214], [-0.016, 7.016, 16.107], [-0.016, 1.34, 16.107], [-2.032, 5.637, 16.083], [1.981, 5.637, 16.083], [-2.022, 8.464, 16.032], [1.991, 8.464, 16.032], [-0.019, 9.906, 16.079], [-0.019, 4.231, 16.079], [-2.024, 4.2, 18.134], [1.989, 4.2, 18.134], [-0.037, 8.47, 18.103], [-0.037, 2.795, 18.103], [-0.034, 11.262, 18.165], [-0.034, 5.586, 18.165], [-2.031, 7.039, 18.125], [1.982, 7.038, 18.125], [0.042, 7.052, 20.15], [0.042, 1.377, 20.15], [-1.922, 5.6, 20.198], [2.092, 5.6, 20.198], [-1.918, 8.453, 20.172], [2.095, 8.453, 20.172], [0.063, 9.843, 20.203], [0.063, 4.167, 20.203]]}}, {"contact_face": "(100)", "contact_strains_percent": [4.9, -1.1], "area_angstrom2": 68.3, "formula": "Ga18Ge78Ni40V16", "electron_barrier_eV": 0.43, "hole_barrier_eV": 0.22, "interface_energy_J_per_m2": 0.63, "k_mesh": [6, 2, 1], "largest_force_eV_per_angstrom": 0.091, "relaxation_settled": true, "thickest_mixed_layer_angstrom": 0.2, "contact_atoms": 74, "contact_atoms_over_3.6_angstrom_from_the_semiconductors": 44, "structure_from_the_learned_potential": {"lattice_angstrom": [[0.0, 5.676, 0.0], [-12.04, 0.0, 0.0], [-1.003, 0.002, 38.594]], "species": ["Ni", "Ni", "Ni", "Ni", "Ni", "Ni", "Ni", "Ni", "Ga", "Ga", "V", "V", "V", "V", "Ga", "Ga", "Ni", "Ni", "Ni", "Ni", "Ni", "Ni", "Ni", "Ni", "Ge", "Ge", "Ge", "Ge", "Ge", "Ge", "Ga", "Ge", "Ge", "Ge", "Ge", "Ge", "Ge", "Ge", "Ge", "Ge", "Ge", "Ge", "Ge", "Ge", "Ge", "Ge", "Ge", "Ge", "Ge", "Ge", "Ge", "Ge", "Ge", "Ge", "Ge", "Ge", "Ge", "Ge", "Ge", "Ge", "Ge", "Ge", "Ge", "Ge", "Ge", "Ge", "Ge", "Ge", "Ge", "Ge", "Ge", "Ge", "Ge", "Ge", "Ge", "Ge", "Ge", "Ge", "Ge", "Ge", "Ge", "Ge", "Ge", "Ge", "Ge", "Ge", "Ge", "Ge", "Ge", "Ge", "Ge", "Ge", "Ge", "Ge", "Ge", "Ge", "Ge", "Ga", "Ge", "Ge", "Ge", "Ge", "Ge", "Ge", "Ni", "Ni", "Ni", "Ni", "Ni", "Ni", "Ni", "Ni", "Ga", "Ga", "V", "V", "V", "V", "Ga", "Ga", "Ni", "Ni", "Ni", "Ni", "Ni", "Ni", "Ni", "Ni", "V", "V", "V", "V", "Ga", "Ga", "Ga", "Ga", "Ni", "Ni", "Ni", "Ni", "Ni", "Ni", "Ni", "Ni", "V", "V", "V", "V", "Ga", "Ga", "Ga", "Ga"], "cartesian_positions_angstrom": [[-5.445, 3.687, -16.536], [-5.465, 0.775, -16.523], [-2.582, 3.697, -16.505], [-2.566, 0.763, -16.501], [-11.481, 0.782, -16.447], [-8.582, 0.789, -16.448], [-8.599, 3.67, -16.442], [-11.467, 3.675, -16.438], [-6.921, 2.248, -15.232], [-1.099, 2.24, -15.214], [-0.971, 5.07, -15.163], [-7.057, 5.068, -15.165], [-4.014, 2.231, -15.147], [-10.033, 2.205, -15.082], [-4.036, 5.069, -15.103], [-10.016, 5.063, -14.903], [-11.685, 0.915, -13.801], [-8.362, 0.948, -13.774], [-11.64, 3.51, -13.756], [-8.425, 3.478, -13.723], [-2.435, 0.726, -13.71], [-2.399, 3.756, -13.698], [-5.611, 0.731, -13.68], [-5.639, 3.754, -13.646], [-3.991, 2.268, -12.533], [-10.067, 2.214, -12.458], [-0.735, 5.038, -12.392], [-7.306, 5.035, -12.387], [-3.995, 4.984, -12.307], [-6.873, 2.255, -12.246], [-1.11, 2.27, -12.227], [-10.036, 1.273, -10.167], [-0.088, 5.609, -10.02], [-7.95, 5.596, -10.02], [-3.983, 0.204, -10.001], [-1.905, 1.574, -9.975], [-6.097, 1.516, -9.94], [-10.034, 2.736, -8.114], [-4.003, 4.329, -8.065], [-12.001, 4.214, -8.017], [-8.065, 4.21, -8.015], [-2.003, 2.908, -7.967], [-6.012, 2.918, -7.97], [-2.007, 1.419, -6.02], [-10.033, 1.419, -6.02], [-6.02, 1.419, -6.02], [0.0, 0.0, -6.02], [-8.027, 0.0, -6.02], [-4.013, 0.0, -6.02], [0.0, 4.257, -4.013], [-8.027, 4.257, -4.013], [-4.013, 4.257, -4.013], [-10.033, 2.838, -4.013], [-6.02, 2.838, -4.013], [-2.007, 2.838, -4.013], [-10.033, 1.419, -2.007], [-6.02, 1.419, -2.007], [-2.007, 1.419, -2.007], [-8.027, 0.0, -2.007], [-4.013, 0.0, -2.007], [0.0, 0.0, -2.007], [-8.027, 4.257, 0.0], [-4.013, 4.257, 0.0], [0.0, 4.257, 0.0], [-6.02, 2.838, 0.0], [-2.007, 2.838, 0.0], [-10.033, 2.838, 0.0], [-6.02, 1.419, 2.007], [-2.007, 1.419, 2.007], [-10.033, 1.419, 2.007], [-4.013, 0.0, 2.007], [0.0, 0.0, 2.007], [-8.027, 0.0, 2.007], [-4.013, 4.257, 4.013], [0.0, 4.257, 4.013], [-8.027, 4.257, 4.013], [-2.007, 2.838, 4.013], [-10.033, 2.838, 4.013], [-6.02, 2.838, 4.013], [-2.007, 1.419, 6.02], [-10.033, 1.419, 6.02], [-6.02, 1.419, 6.02], [0.0, 0.0, 6.02], [-8.027, 0.0, 6.02], [-4.013, 0.0, 6.02], [-10.028, 2.916, 7.971], [-6.019, 2.903, 7.968], [-0.042, 4.207, 8.013], [-3.979, 4.213, 8.018], [-8.018, 4.326, 8.066], [-2.012, 2.735, 8.114], [-10.112, 1.506, 9.936], [-5.92, 1.567, 9.976], [-7.997, 0.2, 10.002], [-11.968, 5.594, 10.018], [-4.103, 5.604, 10.028], [-2.013, 1.269, 10.165], [-5.126, 2.272, 12.231], [-10.888, 2.256, 12.236], [-8.001, 4.993, 12.313], [-11.325, 5.033, 12.38], [-4.747, 5.039, 12.404], [-2.047, 2.219, 12.454], [-8.0, 2.272, 12.522], [-9.653, 3.756, 13.633], [-9.623, 0.732, 13.67], [-6.412, 3.756, 13.708], [-6.449, 0.727, 13.721], [-0.4, 3.477, 13.716], [-3.62, 3.507, 13.766], [-0.341, 0.95, 13.763], [-3.663, 0.92, 13.81], [-1.989, 5.063, 14.899], [-8.052, 5.069, 15.102], [-2.005, 2.206, 15.079], [-8.033, 2.233, 15.14], [-11.075, 5.07, 15.149], [-4.984, 5.073, 15.174], [-5.115, 2.24, 15.227], [-10.936, 2.247, 15.216], [-0.565, 3.67, 16.431], [-3.431, 3.671, 16.44], [-0.551, 0.789, 16.437], [-3.442, 0.786, 16.454], [-6.592, 0.768, 16.508], [-6.605, 3.696, 16.512], [-9.49, 0.774, 16.51], [-9.474, 3.691, 16.52], [-11.061, 2.233, 17.915], [-8.043, 5.072, 17.973], [-5.002, 2.233, 17.911], [-1.989, 5.068, 17.898], [-8.041, 2.228, 17.913], [-4.992, 5.066, 17.88], [-1.985, 2.23, 17.881], [-11.068, 5.068, 17.885], [-9.57, 3.641, 19.298], [-6.522, 0.827, 19.293], [-3.479, 3.639, 19.283], [-0.505, 0.817, 19.307], [-6.518, 3.635, 19.293], [-3.475, 0.822, 19.28], [-0.501, 3.644, 19.308], [-9.566, 0.82, 19.301], [-11.043, 5.07, 20.698], [-8.047, 2.236, 20.672], [-5.005, 5.074, 20.616], [-1.997, 2.235, 20.687], [-8.052, 5.066, 20.707], [-4.995, 2.227, 20.675], [-1.988, 5.065, 20.709], [-11.046, 2.228, 20.717]]}, "structure_relaxed_in_r2scan": {"lattice_angstrom": [[0.0, 5.676, 0.0], [-12.04, 0.0, 0.0], [-0.987, -0.016, 38.384]], "species": ["Ni", "Ni", "Ni", "Ni", "Ni", "Ni", "Ni", "Ni", "Ga", "Ga", "V", "V", "V", "V", "Ga", "Ga", "Ni", "Ni", "Ni", "Ni", "Ni", "Ni", "Ni", "Ni", "Ge", "Ge", "Ge", "Ge", "Ge", "Ge", "Ga", "Ge", "Ge", "Ge", "Ge", "Ge", "Ge", "Ge", "Ge", "Ge", "Ge", "Ge", "Ge", "Ge", "Ge", "Ge", "Ge", "Ge", "Ge", "Ge", "Ge", "Ge", "Ge", "Ge", "Ge", "Ge", "Ge", "Ge", "Ge", "Ge", "Ge", "Ge", "Ge", "Ge", "Ge", "Ge", "Ge", "Ge", "Ge", "Ge", "Ge", "Ge", "Ge", "Ge", "Ge", "Ge", "Ge", "Ge", "Ge", "Ge", "Ge", "Ge", "Ge", "Ge", "Ge", "Ge", "Ge", "Ge", "Ge", "Ge", "Ge", "Ge", "Ge", "Ge", "Ge", "Ge", "Ge", "Ga", "Ge", "Ge", "Ge", "Ge", "Ge", "Ge", "Ni", "Ni", "Ni", "Ni", "Ni", "Ni", "Ni", "Ni", "Ga", "Ga", "V", "V", "V", "V", "Ga", "Ga", "Ni", "Ni", "Ni", "Ni", "Ni", "Ni", "Ni", "Ni", "V", "V", "V", "V", "Ga", "Ga", "Ga", "Ga", "Ni", "Ni", "Ni", "Ni", "Ni", "Ni", "Ni", "Ni", "V", "V", "V", "V", "Ga", "Ga", "Ga", "Ga"], "cartesian_positions_angstrom": [[-5.52, 3.714, -16.395], [-5.523, 0.842, -16.398], [-2.588, 3.731, -16.366], [-2.589, 0.825, -16.379], [-11.598, 0.837, -16.368], [-8.559, 0.83, -16.381], [-8.557, 3.722, -16.358], [-11.605, 3.709, -16.339], [-6.986, 2.279, -15.096], [-1.142, 2.273, -15.063], [-1.041, 5.126, -14.994], [-7.067, 5.125, -15.015], [-4.054, 2.288, -14.988], [-10.068, 2.264, -15.024], [-4.078, 5.115, -15.053], [-10.067, 5.097, -14.905], [-11.627, 0.935, -13.753], [-8.511, 0.936, -13.733], [-11.626, 3.562, -13.696], [-8.522, 3.562, -13.673], [-2.602, 0.818, -13.609], [-2.533, 3.798, -13.59], [-5.522, 0.842, -13.592], [-5.585, 3.773, -13.564], [-4.041, 2.367, -12.224], [-10.102, 2.268, -12.396], [-0.784, 5.084, -12.358], [-7.289, 5.085, -12.353], [-4.05, 5.082, -12.23], [-6.981, 2.3, -12.24], [-1.116, 2.318, -12.217], [-10.043, 1.277, -10.136], [-0.105, 5.618, -9.997], [-7.928, 5.64, -9.995], [-3.988, 0.21, -9.908], [-1.914, 1.576, -9.96], [-6.067, 1.549, -9.94], [-10.032, 2.741, -8.095], [-3.997, 4.302, -8.026], [-12.003, 4.208, -8.008], [-8.058, 4.213, -8.013], [-2.0, 2.904, -7.953], [-6.008, 2.925, -7.957], [-2.007, 1.419, -6.02], [-10.033, 1.419, -6.02], [-6.02, 1.419, -6.02], [0.0, 0.0, -6.02], [-8.027, 0.0, -6.02], [-4.013, 0.0, -6.02], [0.0, 4.257, -4.013], [-8.027, 4.257, -4.013], [-4.013, 4.257, -4.013], [-10.033, 2.838, -4.013], [-6.02, 2.838, -4.013], [-2.007, 2.838, -4.013], [-10.033, 1.419, -2.007], [-6.02, 1.419, -2.007], [-2.007, 1.419, -2.007], [-8.027, 0.0, -2.007], [-4.013, 0.0, -2.007], [0.0, 0.0, -2.007], [-8.027, 4.257, 0.0], [-4.013, 4.257, 0.0], [0.0, 4.257, 0.0], [-6.02, 2.838, 0.0], [-2.007, 2.838, 0.0], [-10.033, 2.838, 0.0], [-6.02, 1.419, 2.007], [-2.007, 1.419, 2.007], [-10.033, 1.419, 2.007], [-4.013, 0.0, 2.007], [0.0, 0.0, 2.007], [-8.027, 0.0, 2.007], [-4.013, 4.257, 4.013], [0.0, 4.257, 4.013], [-8.027, 4.257, 4.013], [-2.007, 2.838, 4.013], [-10.033, 2.838, 4.013], [-6.02, 2.838, 4.013], [-2.007, 1.419, 6.02], [-10.033, 1.419, 6.02], [-6.02, 1.419, 6.02], [0.0, 0.0, 6.02], [-8.027, 0.0, 6.02], [-4.013, 0.0, 6.02], [-10.017, 2.924, 7.96], [-6.011, 2.899, 7.959], [-0.03, 4.208, 8.011], [-3.975, 4.207, 8.011], [-8.006, 4.303, 8.031], [-2.005, 2.737, 8.098], [-10.079, 1.541, 9.939], [-5.919, 1.573, 9.972], [-7.994, 0.208, 9.922], [-11.937, 5.633, 9.993], [-4.115, 5.609, 10.009], [-2.013, 1.269, 10.14], [-5.116, 2.305, 12.237], [-10.972, 2.285, 12.238], [-8.035, 5.07, 12.244], [-11.284, 5.071, 12.346], [-4.784, 5.076, 12.381], [-2.074, 2.258, 12.4], [-8.027, 2.354, 12.245], [-9.579, 3.761, 13.567], [-9.514, 0.827, 13.598], [-6.525, 3.787, 13.617], [-6.596, 0.806, 13.638], [-0.483, 3.547, 13.658], [-3.59, 3.551, 13.719], [-0.474, 0.923, 13.72], [-3.589, 0.924, 13.776], [-2.02, 5.084, 14.912], [-8.077, 5.099, 15.072], [-2.014, 2.252, 15.028], [-8.06, 2.276, 15.008], [-11.07, 5.112, 15.004], [-5.031, 5.114, 15.028], [-5.14, 2.26, 15.094], [-10.992, 2.264, 15.09], [-0.5, 3.717, 16.354], [-3.529, 3.681, 16.364], [-0.504, 0.807, 16.376], [-3.521, 0.836, 16.392], [-6.6, 0.814, 16.412], [-6.595, 3.715, 16.4], [-9.553, 0.818, 16.395], [-9.559, 3.712, 16.394], [-11.07, 2.262, 17.837], [-8.069, 5.096, 17.854], [-5.044, 2.26, 17.806], [-2.018, 5.094, 17.765], [-8.088, 2.264, 17.802], [-5.039, 5.098, 17.792], [-1.983, 2.265, 17.772], [-11.066, 5.1, 17.827], [-9.596, 3.66, 19.238], [-6.542, 0.876, 19.19], [-3.5, 3.66, 19.15], [-0.538, 0.842, 19.227], [-6.54, 3.651, 19.188], [-3.498, 0.863, 19.151], [-0.534, 3.68, 19.228], [-9.594, 0.863, 19.24], [-11.072, 5.094, 20.643], [-8.048, 2.261, 20.568], [-5.033, 5.095, 20.539], [-2.043, 2.26, 20.59], [-8.038, 5.097, 20.59], [-5.01, 2.261, 20.586], [-2.054, 5.095, 20.596], [-11.086, 2.263, 20.637]]}}, {"contact_face": "(110)", "contact_strains_percent": [-1.1, -1.1], "area_angstrom2": 68.3, "formula": "Ga21Ge78Ni42V21", "electron_barrier_eV": 0.38, "hole_barrier_eV": 0.28, "interface_energy_J_per_m2": 0.91, "k_mesh": [4, 4, 1], "largest_force_eV_per_angstrom": 0.106, "relaxation_settled": true, "thickest_mixed_layer_angstrom": 2.4, "contact_atoms": 84, "contact_atoms_over_3.6_angstrom_from_the_semiconductors": 56, "structure_from_the_learned_potential": {"lattice_angstrom": [[4.013, 5.676, 0.0], [-8.027, 5.676, 0.0], [-1.31, -1.071, 40.756]], "species": ["V", "Ga", "V", "Ga", "Ni", "Ni", "Ga", "Ni", "V", "Ni", "Ni", "Ni", "Ni", "Ni", "Ni", "Ga", "Ni", "Ga", "Ni", "V", "Ga", "V", "V", "Ni", "Ge", "Ge", "Ge", "Ge", "Ge", "Ge", "Ge", "Ge", "Ge", "Ge", "Ge", "Ge", "Ge", "Ge", "Ge", "Ge", "Ge", "Ge", "Ge", "Ge", "Ge", "Ge", "Ge", "Ge", "Ge", "Ge", "Ge", "Ge", "Ge", "Ge", "Ge", "Ge", "Ge", "Ge", "Ge", "Ge", "Ge", "Ge", "Ge", "Ge", "Ge", "Ge", "Ge", "Ge", "Ge", "Ge", "Ge", "Ge", "Ge", "Ge", "Ge", "Ge", "Ge", "Ge", "Ge", "Ge", "Ge", "Ge", "Ge", "Ge", "Ge", "Ge", "Ge", "Ge", "Ge", "Ge", "Ge", "Ge", "Ge", "Ge", "Ge", "Ge", "Ga", "Ge", "Ge", "Ge", "Ge", "Ge", "Ni", "V", "V", "Ga", "V", "Ni", "Ga", "Ni", "Ni", "Ni", "Ge", "Ni", "Ni", "Ni", "Ni", "V", "Ga", "Ni", "Ga", "Ni", "Ni", "V", "Ga", "V", "V", "V", "V", "Ni", "Ni", "Ni", "Ga", "Ga", "Ga", "Ni", "Ni", "Ni", "V", "V", "V", "Ni", "Ni", "Ni", "Ga", "Ga", "Ga", "Ni", "Ni", "Ni", "V", "V", "V", "Ni", "Ni", "Ni", "Ga", "Ga", "Ga", "Ni", "Ni", "Ni"], "cartesian_positions_angstrom": [[-1.67, 5.025, -16.34], [-4.368, 4.116, -16.382], [-0.394, 1.293, -16.275], [1.07, 6.006, -16.339], [-3.66, 6.447, -16.377], [3.055, 4.592, -16.357], [-5.602, 7.922, -16.253], [-6.326, 5.584, -16.351], [-3.021, 8.834, -16.203], [0.435, 3.652, -16.214], [-0.932, 7.429, -16.17], [-2.432, 2.666, -16.018], [-0.295, 5.513, -14.481], [0.938, 1.799, -14.394], [-3.077, 4.554, -14.41], [-3.627, 10.83, -14.349], [-1.595, 9.515, -14.341], [-2.339, 6.855, -14.287], [2.358, 6.562, -14.166], [-4.933, 6.219, -14.228], [-0.94, 3.256, -14.156], [1.802, 4.056, -14.163], [0.227, 7.873, -13.884], [-3.806, 8.575, -13.489], [-5.775, 7.738, -12.449], [0.697, 5.645, -12.438], [-4.221, 4.55, -12.32], [-1.843, 8.274, -12.198], [3.204, 4.566, -12.13], [-2.199, 2.589, -12.075], [-6.03, 7.025, -10.126], [-4.015, 5.605, -10.075], [-2.019, 7.072, -10.058], [0.04, 5.739, -10.04], [3.93, 5.689, -10.036], [-2.008, 1.526, -9.851], [-6.026, 8.459, -8.086], [-2.02, 8.496, -8.049], [0.047, 4.271, -8.048], [-4.035, 9.905, -8.044], [-4.032, 4.254, -8.026], [-1.983, 2.94, -7.922], [-2.007, 7.095, -6.02], [-6.02, 7.095, -6.02], [2.007, 7.095, -6.02], [-4.013, 5.676, -6.02], [-8.027, 5.676, -6.02], [0.0, 5.676, -6.02], [-4.013, 4.257, -4.013], [-4.013, 9.932, -4.013], [0.0, 4.257, -4.013], [-2.007, 8.514, -4.013], [-6.02, 8.514, -4.013], [-2.007, 2.838, -4.013], [-2.007, 7.095, -2.007], [-6.02, 7.095, -2.007], [2.007, 7.095, -2.007], [-4.013, 5.676, -2.007], [-8.027, 5.676, -2.007], [0.0, 5.676, -2.007], [-4.013, 4.257, 0.0], [-4.013, 9.932, 0.0], [0.0, 4.257, 0.0], [-2.007, 8.514, 0.0], [-6.02, 8.514, 0.0], [-2.007, 2.838, 0.0], [-2.007, 7.095, 2.007], [-6.02, 7.095, 2.007], [2.007, 7.095, 2.007], [-4.013, 5.676, 2.007], [-8.027, 5.676, 2.007], [0.0, 5.676, 2.007], [-4.013, 4.257, 4.013], [-4.013, 9.932, 4.013], [0.0, 4.257, 4.013], [-2.007, 8.514, 4.013], [-6.02, 8.514, 4.013], [-2.007, 2.838, 4.013], [-2.007, 7.095, 6.02], [-6.02, 7.095, 6.02], [2.007, 7.095, 6.02], [-4.013, 5.676, 6.02], [-8.027, 5.676, 6.02], [0.0, 5.676, 6.02], [-4.031, 9.836, 7.93], [-1.98, 8.527, 8.018], [-3.989, 4.28, 8.05], [-1.99, 2.849, 8.041], [1.961, 2.83, 8.046], [-0.005, 4.303, 8.084], [-4.033, 11.264, 9.85], [-1.94, 1.423, 10.043], [-6.067, 7.032, 10.037], [-3.993, 5.72, 10.052], [-1.992, 7.18, 10.066], [0.015, 5.751, 10.112], [-1.186, 2.559, 12.068], [-3.77, 10.234, 12.087], [-4.088, 4.509, 12.186], [-1.74, 8.266, 12.298], [-6.712, 7.215, 12.438], [-0.215, 5.039, 12.444], [-2.155, 4.231, 13.529], [-6.182, 4.951, 13.884], [0.236, 3.119, 14.145], [-5.046, 9.559, 14.152], [-1.025, 6.604, 14.216], [-0.294, 0.57, 14.124], [-3.628, 5.971, 14.269], [-4.356, 3.285, 14.323], [1.144, 5.399, 14.356], [-2.885, 8.274, 14.388], [-2.288, 2.021, 14.417], [-5.668, 7.301, 14.465], [-3.54, 10.162, 16.001], [-5.028, 5.412, 16.179], [1.63, 3.499, 16.213], [-2.946, 4.006, 16.2], [-0.346, 4.912, 16.235], [0.359, 7.253, 16.382], [-7.038, 6.824, 16.321], [-2.296, 6.379, 16.363], [-0.983, 2.569, 16.41], [2.465, 5.856, 16.276], [-1.6, 8.719, 16.363], [-4.292, 7.804, 16.325], [0.365, 3.05, 18.355], [-0.939, 6.805, 18.386], [-6.32, 4.931, 18.264], [-5.679, 7.31, 18.392], [1.078, 5.37, 18.226], [-4.266, 3.529, 18.322], [-2.317, 2.071, 18.408], [-3.679, 5.877, 18.31], [-4.928, 9.663, 18.198], [-2.945, 8.203, 18.384], [-0.281, 0.701, 18.404], [-1.677, 4.45, 18.271], [-2.959, 3.99, 20.358], [-4.311, 7.762, 20.387], [2.384, 5.876, 20.376], [-1.002, 2.541, 20.484], [-2.295, 6.359, 20.401], [-3.645, 10.125, 20.268], [-1.627, 8.716, 20.372], [-6.983, 6.83, 20.442], [-0.283, 4.918, 20.306], [1.768, 3.534, 20.288], [0.384, 7.298, 20.501], [-4.97, 5.397, 20.352], [-6.339, 4.95, 22.369], [0.403, 3.029, 22.407], [-0.958, 6.822, 22.49], [-4.326, 3.552, 22.359], [-5.577, 7.298, 22.463], [1.04, 5.38, 22.342], [-4.956, 9.683, 22.373], [-2.344, 2.09, 22.56], [-3.58, 5.874, 22.442], [-1.583, 4.437, 22.347], [-3.007, 8.227, 22.414], [-0.321, 0.712, 22.519]]}, "structure_relaxed_in_r2scan": {"lattice_angstrom": [[4.013, 5.676, 0.0], [-8.027, 5.676, 0.0], [-1.301, -1.067, 40.744]], "species": ["V", "Ga", "V", "Ga", "Ni", "Ni", "Ga", "Ni", "V", "Ni", "Ni", "Ni", "Ni", "Ni", "Ni", "Ga", "Ni", "Ga", "Ni", "V", "Ga", "V", "V", "Ni", "Ge", "Ge", "Ge", "Ge", "Ge", "Ge", "Ge", "Ge", "Ge", "Ge", "Ge", "Ge", "Ge", "Ge", "Ge", "Ge", "Ge", "Ge", "Ge", "Ge", "Ge", "Ge", "Ge", "Ge", "Ge", "Ge", "Ge", "Ge", "Ge", "Ge", "Ge", "Ge", "Ge", "Ge", "Ge", "Ge", "Ge", "Ge", "Ge", "Ge", "Ge", "Ge", "Ge", "Ge", "Ge", "Ge", "Ge", "Ge", "Ge", "Ge", "Ge", "Ge", "Ge", "Ge", "Ge", "Ge", "Ge", "Ge", "Ge", "Ge", "Ge", "Ge", "Ge", "Ge", "Ge", "Ge", "Ge", "Ge", "Ge", "Ge", "Ge", "Ge", "Ga", "Ge", "Ge", "Ge", "Ge", "Ge", "Ni", "V", "V", "Ga", "V", "Ni", "Ga", "Ni", "Ni", "Ni", "Ge", "Ni", "Ni", "Ni", "Ni", "V", "Ga", "Ni", "Ga", "Ni", "Ni", "V", "Ga", "V", "V", "V", "V", "Ni", "Ni", "Ni", "Ga", "Ga", "Ga", "Ni", "Ni", "Ni", "V", "V", "V", "Ni", "Ni", "Ni", "Ga", "Ga", "Ga", "Ni", "Ni", "Ni", "V", "V", "V", "Ni", "Ni", "Ni", "Ga", "Ga", "Ga", "Ni", "Ni", "Ni"], "cartesian_positions_angstrom": [[-1.671, 5.034, -16.297], [-4.396, 4.11, -16.355], [-0.402, 1.302, -16.237], [1.075, 6.009, -16.324], [-3.656, 6.434, -16.418], [3.058, 4.588, -16.378], [-5.626, 7.907, -16.26], [-6.366, 5.568, -16.37], [-3.048, 8.814, -16.112], [0.414, 3.66, -16.201], [-0.938, 7.412, -16.152], [-2.441, 2.688, -16.061], [-0.251, 5.501, -14.453], [0.912, 1.81, -14.378], [-3.095, 4.59, -14.415], [-3.656, 10.848, -14.357], [-1.607, 9.56, -14.299], [-2.302, 6.858, -14.24], [2.325, 6.595, -14.13], [-4.909, 6.291, -14.216], [-0.986, 3.268, -14.15], [1.847, 4.038, -14.166], [0.253, 7.917, -13.92], [-3.803, 8.575, -13.473], [-5.777, 7.733, -12.423], [0.726, 5.58, -12.408], [-4.264, 4.6, -12.328], [-1.865, 8.33, -12.162], [3.217, 4.546, -12.105], [-2.235, 2.532, -12.038], [-6.009, 7.032, -10.1], [-3.989, 5.609, -10.067], [-1.992, 7.084, -10.052], [0.063, 5.75, -10.012], [3.951, 5.682, -10.013], [-1.986, 1.511, -9.819], [-6.018, 8.463, -8.062], [-2.008, 8.495, -8.037], [0.054, 4.266, -8.036], [-4.022, 9.901, -8.029], [-4.021, 4.256, -8.021], [-1.977, 2.943, -7.908], [-2.007, 7.095, -6.02], [-6.02, 7.095, -6.02], [2.007, 7.095, -6.02], [-4.013, 5.676, -6.02], [-8.027, 5.676, -6.02], [0.0, 5.676, -6.02], [-4.013, 4.257, -4.013], [-4.013, 9.932, -4.013], [0.0, 4.257, -4.013], [-2.007, 8.514, -4.013], [-6.02, 8.514, -4.013], [-2.007, 2.838, -4.013], [-2.007, 7.095, -2.007], [-6.02, 7.095, -2.007], [2.007, 7.095, -2.007], [-4.013, 5.676, -2.007], [-8.027, 5.676, -2.007], [0.0, 5.676, -2.007], [-4.013, 4.257, 0.0], [-4.013, 9.932, 0.0], [0.0, 4.257, 0.0], [-2.007, 8.514, 0.0], [-6.02, 8.514, 0.0], [-2.007, 2.838, 0.0], [-2.007, 7.095, 2.007], [-6.02, 7.095, 2.007], [2.007, 7.095, 2.007], [-4.013, 5.676, 2.007], [-8.027, 5.676, 2.007], [0.0, 5.676, 2.007], [-4.013, 4.257, 4.013], [-4.013, 9.932, 4.013], [0.0, 4.257, 4.013], [-2.007, 8.514, 4.013], [-6.02, 8.514, 4.013], [-2.007, 2.838, 4.013], [-2.007, 7.095, 6.02], [-6.02, 7.095, 6.02], [2.007, 7.095, 6.02], [-4.013, 5.676, 6.02], [-8.027, 5.676, 6.02], [0.0, 5.676, 6.02], [-4.037, 9.828, 7.916], [-1.992, 8.522, 8.018], [-4.003, 4.279, 8.041], [-2.002, 2.85, 8.023], [1.955, 2.829, 8.038], [-0.013, 4.294, 8.056], [-4.053, 11.273, 9.818], [-1.969, 1.426, 10.018], [-6.089, 7.021, 10.02], [-4.017, 5.705, 10.058], [-2.014, 7.171, 10.062], [-0.008, 5.731, 10.086], [-1.215, 2.58, 12.029], [-3.707, 10.309, 12.05], [-4.063, 4.443, 12.16], [-1.687, 8.192, 12.318], [-6.751, 7.31, 12.403], [-0.19, 5.045, 12.424], [-2.145, 4.229, 13.524], [-6.208, 4.893, 13.933], [0.189, 3.14, 14.146], [-4.98, 9.544, 14.144], [-1.05, 6.515, 14.203], [-0.242, 0.549, 14.122], [-3.672, 5.963, 14.224], [-4.34, 3.232, 14.29], [1.186, 5.389, 14.359], [-2.862, 8.227, 14.405], [-2.263, 1.998, 14.416], [-5.735, 7.309, 14.44], [-3.527, 10.139, 16.052], [-5.026, 5.426, 16.165], [1.649, 3.501, 16.18], [-2.923, 4.022, 16.132], [-0.33, 4.923, 16.248], [0.397, 7.268, 16.398], [-7.039, 6.824, 16.328], [-2.306, 6.394, 16.407], [-0.998, 2.562, 16.423], [2.474, 5.846, 16.256], [-1.57, 8.722, 16.346], [-4.297, 7.788, 16.289], [0.37, 3.059, 18.327], [-0.931, 6.807, 18.351], [-6.298, 4.926, 18.265], [-5.686, 7.302, 18.401], [1.113, 5.366, 18.226], [-4.24, 3.511, 18.297], [-2.302, 2.068, 18.424], [-3.697, 5.872, 18.32], [-4.919, 9.652, 18.191], [-2.948, 8.199, 18.373], [-0.277, 0.698, 18.406], [-1.702, 4.453, 18.282], [-2.971, 3.99, 20.362], [-4.289, 7.763, 20.386], [2.385, 5.877, 20.377], [-0.993, 2.545, 20.487], [-2.259, 6.337, 20.369], [-3.636, 10.126, 20.248], [-1.631, 8.716, 20.372], [-6.99, 6.838, 20.446], [-0.269, 4.914, 20.298], [1.768, 3.531, 20.272], [0.37, 7.307, 20.507], [-5.002, 5.414, 20.378], [-6.342, 4.944, 22.397], [0.408, 3.024, 22.425], [-0.973, 6.827, 22.482], [-4.321, 3.553, 22.364], [-5.555, 7.293, 22.456], [1.032, 5.387, 22.344], [-4.969, 9.687, 22.349], [-2.348, 2.101, 22.552], [-3.56, 5.877, 22.425], [-1.568, 4.444, 22.342], [-3.032, 8.24, 22.448], [-0.352, 0.718, 22.509]]}}], "notes_on_the_results": {"notes": ["at electron barriers under 0.28 eV the Fermi level is inside r²SCAN's own conduction band, whose electrons may hold the barrier up", "in 1 of its 3 cells the two crystals have mixed, so the interface isn't abrupt: the barrier there is that of the mixed layer found, and not of the contact's own crystal and face, and the interface energy includes the heat of that reaction, as far as this thin cell and short search let it go", "the search could add or remove atoms at the chemical potentials given, as if from a reservoir, and the interface energy includes what that gained; had the two crystals been their only source, with pure elements left over, the same cells would give 0.90 J/m², or less if those elements reacted in turn"]}, "run_times": ["structure search with the learned potential PET-MAD, 3 runs (98 to 162 atoms): 438 to 611 s each on 16 vCPUs (Intel Xeon).", "r²SCAN relaxation in our DFT code, 3 runs (98 to 162 atoms): 287 to 616 s each on 16 vCPUs (AMD EPYC, Intel Xeon).", "r²SCAN single point in our DFT code (98 atoms): 551 s on 16 vCPUs (AMD EPYC).", "r²SCAN single point in our DFT code (152 atoms): 361 s on 16 vCPUs (Intel Xeon).", "r²SCAN single point in our DFT code (162 atoms): 175 s on 60 vCPUs (AMD EPYC)."]}